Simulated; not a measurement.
{"formula": "BaAl4O7", "space_group": "Pnma", "property": "refractive index and optical absorption", "method": {"name": "r²SCAN by independent particles, moved to HSE06's gap, without excitons, local fields, phonons or spin–orbit coupling", "program": "dft", "known_error": "In our tests on 54 crystals with direct gaps over 1.2 eV, it missed the refractive index measured below the gap by 3% on average, while Abbe numbers were about a quarter too high, and absorption near the edge was often only half the measured."}, "notes": ["The onsets share the error of HSE06's gap. In our tests on 19 crystals other than halides to which it gave over 6 eV, HSE06 missed the measured gap, mostly an edge of absorption, by 0.65 eV on average, and was usually too narrow.", "The remaining notes are on the crystal's structure and ground state.", "The gap in r²SCAN is typically 20 to 30% too narrow, by our tests."], "caution": "The crystal's structure or ground state is in some doubt; see the notes after the results.", "values": {"refractive_index_at_long_wavelengths": 1.64, "electronic_permittivity": 2.69, "refractive_index_at_589_nm": 1.66, "refractive_index_at_589_nm_by_polarisation": {"along a": 1.66, "along b": 1.65, "along c": 1.65}, "birefringence_at_long_wavelengths": 0.002, "birefringence_at_589_nm": 0.002, "abbe_number": 59, "onset_of_direct_absorption_at_1_per_μm_eV": 6.55, "onset_above_band_gap_eV": 0.52, "onset_of_direct_absorption_at_10_per_μm_eV": 7.36, "direct_absorption_at_589_nm_per_μm": 0, "efficiency_of_an_ideal_solar_cell_0.5_μm_thick_by_direct_absorption_percent": 0.0}, "structure": {"cell": {"a": 10.265, "b": 12.895, "c": 4.898}, "sites": [["Ba", "4c", 0.1669, 0.25, 0.2266], ["Al", "8d", 0.0922, 0.6319, 0.2934], ["Al", "8d", 0.1569, 0.0016, 0.7994], ["O", "4c", 0.3384, 0.25, 0.7079], ["O", "8d", 0.0693, 0.1162, 0.8026], ["O", "8d", 0.1098, 0.6133, 0.6451], ["O", "8d", 0.19, 0.5313, 0.1449]], "relaxed_in": "r²SCAN", "starting_structure": "a calculated one from the Alexandria database"}, "ground_state": {"method": "r²SCAN", "program": "dft", "energy_above_hull_meV_per_atom": 40, "magnetic_order": "none"}, "notes_on_the_results": {"notes": ["Every transition is moved up by 0.98 eV, which makes the least direct gap 6.13 eV, as in HSE06. The band gap in HSE06 is 6.03 eV, and without phonons nothing is absorbed between the two.", "The transition across r²SCAN's least direct gap, at Γ, is forbidden or nearly so: its Kane energy 2|p|²/m is under 0.01 eV. The first transition at that point whose mean Kane energy is 1 eV or more lies 0.30 eV higher.", "Direct absorption that is under 1 per μm, but can still matter in a thick piece, begins at the least direct gap of 6.13 eV.", "Some polarisation reaches 1 per μm at 6.45 eV, and at 6.67 eV all of them do, a spread of 0.23 eV. By axis, it is first reached at 6.67 eV along a, 6.60 eV along b and 6.45 eV along c.", "Up to 13 eV, the mean ε₂, smoothed by 0.1 eV, has peaks of 2.9 at 8.9 eV and 2.4 at 11.6 eV.", "The remaining notes are on the crystal's structure and ground state.", "Another structure of this formula, one built by analogy with a form of SrAl₄O₇, in space group C2/c, lies 24 meV per atom below the crystal."]}, "run_times": {"this_property": ["HSE06 single point with band energies (48 atoms, 8 k-points, bands at 5 k-points): 25 s on 32 vCPUs (AMD EPYC).", "r²SCAN single point with independent-particle optics (48 atoms, 36 k-points, 18-point k-mesh for the optics, 288 bands, k·p interpolation between the k-points): 72 s on 16 vCPUs (AMD EPYC).", "r²SCAN single point with independent-particle optics (48 atoms, 36 k-points, 1 k-point for the optics, 109 empty bands): 25 s on 16 vCPUs (Intel Xeon).", "Together these used 39 vCPU-minutes."]}}